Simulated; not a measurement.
{"series": "The ions of VH₄₋ₙ(NHMe)ₙ, in the gas", "what_changes": "the number of H ligands that NHMe replaces, n", "about": "These values are gathered from the members' own records, and the series may have further members that aren't given here. A pair of members is compared in the methods that have both. The methods disagree on it if two put it in opposite orders, each by more than any stated margin, and it's otherwise too close to tell if one is within that margin. Signs are counted likewise. A percentage is null where the mean size is within the margin. Agreement between methods doesn't show that they're right.", "quantities": [{"quantity": "the vertical ionisation energy, in eV", "methods_and_checks": ["Single points in PySCF, in a triple-zeta basis with diffuse functions (quadruple zeta for CCSD(T)), on ωB97X-D3(BJ) structures, with a shared spin–orbit shift and, unless the value is vertical, zero-point energy. A member may never have been made. The check that follows covers only the members that are marked as within it. On 24 measured vertical ionisation energies of transition metals' compounds (d⁰ and d¹⁰ halides and oxides, metallocenes and two carbonyls), ωB97M-V is off by a mean of 0.22 eV (2.3%), which passes the limit of 5% that was set beforehand, as do its trends."], "members": [{"member": "VH4", "ωB97M-V": 9.45, "PBE0-D3(BJ)": 9.49, "r²SCAN-D4": 9.34, "B2GP-PLYP-D3(BJ)": 9.2, "CCSD(T)": 9.18}, {"member": "VH(NHMe)3", "note": "ωB97M-V is 0.48 eV from CCSD(T) for this value, so the main value is unsure. CCSD(T) is unsure, since its triples move it by 0.70 eV for this value.", "ωB97M-V": 7.23, "PBE0-D3(BJ)": 7.08, "r²SCAN-D4": 6.67, "B2GP-PLYP-D3(BJ)": 6.43, "CCSD(T)": 6.75}, {"member": "V(NHMe)4", "ωB97M-V": 7.15, "PBE0-D3(BJ)": 6.95, "r²SCAN-D4": 6.52, "B2GP-PLYP-D3(BJ)": 6.21}], "agreement": {"margin": 0.05, "all methods": {"on_each_member's_sign": {"agree": 3, "disagree": 0}, "on_each_pair's_order": {"agree": 3, "disagree": 0}}, "PBE0-D3(BJ) against ωB97M-V": {"on_each_member's_sign": {"agree": 3, "disagree": 0}, "on_each_pair's_order": {"agree": 3, "disagree": 0}, "mean_difference": -0.103, "mean_absolute_difference_as_percent_of_the_mean_size": 1.6, "mean_absolute_difference_in_changes_between_members_as_percent_of_their_mean_size": 10.4}, "r²SCAN-D4 against ωB97M-V": {"on_each_member's_sign": {"agree": 3, "disagree": 0}, "on_each_pair's_order": {"agree": 3, "disagree": 0}, "mean_difference": -0.433, "mean_absolute_difference_as_percent_of_the_mean_size": 5.5, "mean_absolute_difference_in_changes_between_members_as_percent_of_their_mean_size": 22.6}, "B2GP-PLYP-D3(BJ) against ωB97M-V": {"on_each_member's_sign": {"agree": 3, "disagree": 0}, "on_each_pair's_order": {"agree": 3, "disagree": 0}, "mean_difference": -0.663, "mean_absolute_difference_as_percent_of_the_mean_size": 8.4, "mean_absolute_difference_in_changes_between_members_as_percent_of_their_mean_size": 30.0}, "CCSD(T) against ωB97M-V": {"on_each_member's_sign": {"agree": 2, "disagree": 0}, "on_each_pair's_order": {"agree": 1, "disagree": 0}, "mean_difference": -0.375, "mean_absolute_difference_as_percent_of_the_mean_size": 4.5, "mean_absolute_difference_in_changes_between_members_as_percent_of_their_mean_size": 9.5}}}, {"quantity": "the adiabatic ionisation energy, in eV", "methods_and_checks": ["Single points in PySCF, in a triple-zeta basis with diffuse functions (quadruple zeta for CCSD(T)), on ωB97X-D3(BJ) structures, with a shared spin–orbit shift and, unless the value is vertical, zero-point energy. A member may never have been made. Each ion has the lowest form that any start reached. Other isomers weren't searched for, and may lie lower. The check that follows covers only the members that are marked as within it. On 23 measured adiabatic ionisation energies of transition metals' compounds (small oxides, carbonyls, Cp compounds and three monofluorides), ωB97M-V is off by a mean of 0.22 eV (2.9%), which passes the limit of 5% that was set beforehand, as do its trends."], "members": [{"member": "VH4", "note": "VH4⁺ has 2 new H–H contacts at a bonding distance (0.83 Å). So this value isn't comparable with an intact ion's. In the reference determinant of CCSD(T), VH4⁺ is a mixture of spins (⟨S²⟩ is 2.22, against 2.00 for a pure triplet), which makes CCSD(T) and B2GP-PLYP-D3(BJ) less sure.", "ωB97M-V": 6.44, "PBE0-D3(BJ)": 6.47, "r²SCAN-D4": 6.89, "B2GP-PLYP-D3(BJ)": 6.43, "CCSD(T)": 6.76}, {"member": "VH(NHMe)3", "note": "ωB97M-V is 0.45 eV from CCSD(T) for this value, so the main value is unsure. CCSD(T) is unsure, since its triples move it by 0.65 eV for this value.", "ωB97M-V": 6.53, "PBE0-D3(BJ)": 6.4, "r²SCAN-D4": 6.05, "B2GP-PLYP-D3(BJ)": 5.78, "CCSD(T)": 6.08}, {"member": "V(NHMe)4", "ωB97M-V": 6.42, "PBE0-D3(BJ)": 6.22, "r²SCAN-D4": 5.83, "B2GP-PLYP-D3(BJ)": 5.53}], "agreement": {"margin": 0.05, "all methods": {"on_each_member's_sign": {"agree": 3, "disagree": 0}, "on_each_pair's_order": {"agree": 1, "disagree": 1, "too_close_to_tell": 1}}, "PBE0-D3(BJ) against ωB97M-V": {"on_each_member's_sign": {"agree": 3, "disagree": 0}, "on_each_pair's_order": {"agree": 1, "disagree": 1, "too_close_to_tell": 1}, "mean_difference": -0.1, "mean_absolute_difference_as_percent_of_the_mean_size": 1.9, "mean_absolute_difference_in_changes_between_members_as_percent_of_their_mean_size": 209.1}, "r²SCAN-D4 against ωB97M-V": {"on_each_member's_sign": {"agree": 3, "disagree": 0}, "on_each_pair's_order": {"agree": 1, "disagree": 1, "too_close_to_tell": 1}, "mean_difference": -0.207, "mean_absolute_difference_as_percent_of_the_mean_size": 7.8, "mean_absolute_difference_in_changes_between_members_as_percent_of_their_mean_size": 945.5}, "B2GP-PLYP-D3(BJ) against ωB97M-V": {"on_each_member's_sign": {"agree": 3, "disagree": 0}, "on_each_pair's_order": {"agree": 1, "disagree": 1, "too_close_to_tell": 1}, "mean_difference": -0.55, "mean_absolute_difference_as_percent_of_the_mean_size": 8.5, "mean_absolute_difference_in_changes_between_members_as_percent_of_their_mean_size": 800.0}, "CCSD(T) against ωB97M-V": {"on_each_member's_sign": {"agree": 2, "disagree": 0}, "on_each_pair's_order": {"agree": 0, "disagree": 1}, "mean_difference": -0.065, "mean_absolute_difference_as_percent_of_the_mean_size": 5.9, "mean_absolute_difference_in_changes_between_members_as_percent_of_their_mean_size": 855.6}}}, {"quantity": "the adiabatic electron affinity, in eV", "methods_and_checks": ["Single points in PySCF, in a triple-zeta basis with diffuse functions (quadruple zeta for CCSD(T)), on ωB97X-D3(BJ) structures, with a shared spin–orbit shift and, unless the value is vertical, zero-point energy. A member may never have been made. Each ion has the lowest form that any start reached. Other isomers weren't searched for, and may lie lower. The check that follows covers only the members that are marked as within it. On 36 measured adiabatic electron affinities of transition metals' compounds (mostly oxides and carbonyls, with only two halides), ωB97M-V is off by a mean of 0.20 eV (9.8%), which passes the limit of 12% that was set beforehand, as do its trends."], "members": [{"member": "VH4", "ωB97M-V": 2.55, "PBE0-D3(BJ)": 2.5, "r²SCAN-D4": 2.38, "B2GP-PLYP-D3(BJ)": 2.43, "CCSD(T)": 2.44}, {"member": "VH(NHMe)3", "ωB97M-V": 1.02, "PBE0-D3(BJ)": 0.81, "r²SCAN-D4": 0.58, "B2GP-PLYP-D3(BJ)": 0.59, "CCSD(T)": 0.71}, {"member": "V(NHMe)4", "ωB97M-V": 0.61, "PBE0-D3(BJ)": 0.35, "r²SCAN-D4": 0.09, "B2GP-PLYP-D3(BJ)": 0.14}], "agreement": {"margin": 0.05, "all methods": {"on_each_member's_sign": {"agree": 3, "disagree": 0}, "on_each_pair's_order": {"agree": 3, "disagree": 0}}, "PBE0-D3(BJ) against ωB97M-V": {"on_each_member's_sign": {"agree": 3, "disagree": 0}, "on_each_pair's_order": {"agree": 3, "disagree": 0}, "mean_difference": -0.173, "mean_absolute_difference_as_percent_of_the_mean_size": 12.4, "mean_absolute_difference_in_changes_between_members_as_percent_of_their_mean_size": 10.8}, "r²SCAN-D4 against ωB97M-V": {"on_each_member's_sign": {"agree": 3, "disagree": 0}, "on_each_pair's_order": {"agree": 3, "disagree": 0}, "mean_difference": -0.377, "mean_absolute_difference_as_percent_of_the_mean_size": 27.0, "mean_absolute_difference_in_changes_between_members_as_percent_of_their_mean_size": 18.0}, "B2GP-PLYP-D3(BJ) against ωB97M-V": {"on_each_member's_sign": {"agree": 3, "disagree": 0}, "on_each_pair's_order": {"agree": 3, "disagree": 0}, "mean_difference": -0.34, "mean_absolute_difference_as_percent_of_the_mean_size": 24.4, "mean_absolute_difference_in_changes_between_members_as_percent_of_their_mean_size": 18.0}, "CCSD(T) against ωB97M-V": {"on_each_member's_sign": {"agree": 2, "disagree": 0}, "on_each_pair's_order": {"agree": 1, "disagree": 0}, "mean_difference": -0.21, "mean_absolute_difference_as_percent_of_the_mean_size": 11.8, "mean_absolute_difference_in_changes_between_members_as_percent_of_their_mean_size": 13.1}}}, {"quantity": "the peak of the total cross section for ionisation by electrons, in Å²", "methods_and_checks": ["The binary-encounter-Bethe (BEB) model, on PySCF's Hartree–Fock orbitals with its threshold moved to DFT's ionisation energy, or on G₀W₀'s levels from ωB97X-D3(BJ). Both have core potentials beyond Ne. On 1 measured peak cross section of a transition metal's compound, BEB on Hartree–Fock's levels is off by 0.30 Å² (2.0%), but that is too few to judge."], "members": [{"member": "VH4", "BEB on Hartree–Fock's levels": 5.49, "BEB on G₀W₀'s levels": 5.93}, {"member": "VH(NHMe)3", "BEB on Hartree–Fock's levels": 19.5, "BEB on G₀W₀'s levels": 22.5}, {"member": "V(NHMe)4", "BEB on Hartree–Fock's levels": 24.4, "BEB on G₀W₀'s levels": 28.8}], "agreement": {"BEB on G₀W₀'s levels against BEB on Hartree–Fock's levels": {"on_each_member's_sign": {"agree": 3, "disagree": 0}, "on_each_pair's_order": {"agree": 3, "disagree": 0}, "mean_difference": 2.61, "mean_absolute_difference_as_percent_of_the_mean_size": 15.9, "mean_absolute_difference_in_changes_between_members_as_percent_of_their_mean_size": 20.9}}}, {"quantity": "the mean static electronic polarisability, in Å³", "methods_and_checks": ["ωB97M-V without its VV10 term, in PySCF, with all electrons in x2c-TZVPPall and diffuse functions. The polarisability is the electronic part alone, from the dipole in small static fields. The check that follows covers only the members that are marked as within it. On 16 measured polarisabilities (of hydrides, halides, three metallocenes and OsO4), ωB97M-V is off by a mean of 0.31 Å³ (3.6%), which passes the limit of 6% that was set beforehand, as do its trends."], "members": [{"member": "VH4", "ωB97M-V": 6.74}, {"member": "VH(NHMe)3", "ωB97M-V": 16.5}, {"member": "V(NHMe)4", "ωB97M-V": 19.7}]}]}